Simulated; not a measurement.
{"material": "amorphous SiO₂/largely crystalline HfO₂ with an oxide layer of 75% W and 25% Pb", "family": "dipole layers between amorphous silica and largely crystalline hafnia", "design": {"dopant": "Pb", "codopant": "W", "share": 75}, "added_cations_1e14_per_cm2": {"Pb": 1.81, "W": 5.44}, "method": "Learned potentials made this structure. NEP89 quenched the two films, and PET-MAD relaxed them, and then, with every mass set to 25 u, melted the middle of the stack at 5000 K, held it at 3200 K for 4.5 ps, cooled it to 1400 K in 9 ps and then to 100 K, and relaxed it. r²SCAN at 500 eV (PAW, Γ point, dipole correction) then relaxed it for up to 12 steps, towards 0.12 eV/Å. Atoms tagged 0 stayed where the potentials put them, and those tagged 2 moved as one body. The undoped stacks' and crystalline oxides' values were calculated beforehand in the DFT code, with the same PAW files. A threshold shift is the vacuum step of a blank, which is the same stack with a layer of HfO₂, less this stack's.", "check_against_measurements": "This method missed its check: for six elements, differences between mean shifts were 0.32 V off, where 0.25 was allowed and predicting no change gives 0.44. That supports a large change's direction, and not its size. The other quantities are unchecked. No measured shift was compared for Pb. No measured shift was compared for W.", "limits": "There is no silicon channel, gate metal or fixed charge, and the layer was put at the interface by hand. The potentials have no explicit long-range electrostatics. PET-MAD's energies favour large dipoles more than r²SCAN's do, so it probably exaggerates differences between layers. The slab's free faces can set its gap. The melt's height is fixed by an assumed volume for each oxide, which the added thickness mostly repeats.", "note": "This is one small glass. Its step scatters from glass to glass by 0.6 to 1.2 V, depending on the layer, so only the mean of many is a prediction. A state's shares are as the DFT code divides it among the atoms, and another division would give other shares.", "zero_of_the_shifts": "The blank only adds HfO₂ to HfO₂, which should shift nothing, yet its vacuum step lies 0.26 ± 0.05 V from that of the stack with no layer, for an unknown cause. So the zero of these shifts is unsure by about that much, and those from the blank were mostly more negative than the measured ones.", "threshold_shift_of_all_cells_V": {"mean": -0.523, "standard_error": 0.065, "cells": 128, "mean_from_the_stack_with_no_layer": -0.258}, "r2SCAN": {"vacuum_step_hafnia_less_silica_eV": -0.814, "slab_gap_eV": 2.926, "highest_filled_state_shares": {"O": 0.95, "Si": 0.0, "Hf": 0.04, "W": 0.0, "Pb": 0.0}, "lowest_empty_state_shares": {"O": 0.38, "Si": 0.0, "Hf": 0.04, "W": 0.58, "Pb": 0.01}, "threshold_shift_V": -0.151, "largest_force_left_eV_per_angstrom": 0.257, "dopants": {"Pb": {"effective_coordination_number": 3.72, "oxygen_bond_angstrom": 2.353, "share_of_its_oxygens_on_Si": 0.0, "share_of_its_oxygens_on_Hf": 0.44}, "W": {"effective_coordination_number": 4.17, "oxygen_bond_angstrom": 1.809, "share_of_its_oxygens_on_Si": 0.16, "share_of_its_oxygens_on_Hf": 0.4}}, "Si_O_Si_bridges": 45, "oxygens_on_one_Si": 6, "O_O_bonds": 0}, "HSE06_on_that_structure": {"vacuum_step_hafnia_less_silica_eV": -0.863, "slab_gap_eV": 3.887}, "structure_from_the_learned_potentials": {"cell_angstrom": [10.5, 10.5, 30.0], "elements": "O Si Si Si O O O Si O O O O O O O Si O O Si Si O O Si O O Si O O Si O Si O Si O Si O O O Si O O O O O Si Si O O O Si O O O O Si O O Si O O O O O Si O Si O Si Si Si O O O O Hf O O O Hf Hf O Hf O Hf Hf O O Hf O O O O Hf O O O O Hf Hf O O O Hf O O Hf O O O O Hf O Hf Hf O O Hf Hf Hf O O O O O O O O O Hf O O Hf Hf Hf Hf O O O O Hf O O O O W W O W O W W O O O Pb O O O O O O O O W O Pb O O O O O O", "tags": "0001010110010101001110110111000101111000000100001001010101111010110001011212121111122222121211121222222211212221121212112122121111212212112221111111111111111111111111111111", "positions_angstrom": [[7.743, 0.365, 5.355], [9.655, 6.299, 7.974], [7.18, 1.645, 6.23], [9.364, 5.715, 10.761], [1.966, 5.513, 5.557], [2.502, 4.003, 9.405], [10.245, 7.582, 7.189], [2.312, 9.331, 10.14], [0.859, 9.982, 10.483], [6.762, 8.245, 5.16], [7.498, 1.3, 7.808], [9.463, 1.066, 10.338], [8.402, 5.485, 7.323], [5.374, 10.029, 12.783], [0.429, 5.288, 7.895], [8.093, 0.69, 11.09], [3.124, 0.401, 6.581], [3.268, 7.054, 7.319], [6.799, 9.956, 13.584], [1.314, 3.842, 10.495], [7.811, 5.596, 11.17], [9.973, 4.476, 5.603], [6.406, 5.569, 12.012], [5.284, 6.754, 11.826], [5.882, 6.712, 7.148], [0.78, 5.367, 12.794], [6.977, 8.571, 14.46], [5.195, 8.999, 10.46], [1.796, 0.036, 7.451], [5.55, 1.588, 6.03], [4.544, 6.226, 7.906], [10.365, 8.745, 13.861], [3.195, 3.532, 7.998], [9.36, 6.717, 9.491], [5.964, 2.593, 11.829], [5.156, 1.438, 10.999], [5.484, 2.554, 13.393], [1.057, 1.199, 8.346], [6.973, 10.341, 8.357], [4.412, 6.795, 5.021], [4.245, 4.676, 7.523], [9.366, 8.758, 5.169], [4.045, 2.17, 8.106], [5.747, 4.156, 11.482], [7.913, 9.271, 5.75], [8.308, 4.665, 5.926], [7.144, 5.593, 5.122], [2.264, 9.379, 8.497], [1.851, 4.726, 11.776], [2.872, 6.86, 5.741], [5.365, 10.351, 7.999], [4.75, 6.499, 9.445], [7.734, 9.245, 7.398], [2.875, 7.875, 10.664], [6.051, 6.814, 5.536], [1.193, 2.242, 10.752], [7.751, 3.126, 5.9], [4.792, 10.366, 11.304], [7.965, 10.268, 12.444], [6.064, 9.33, 19.374], [1.195, 6.221, 14.116], [1.903, 3.441, 6.986], [7.5, 2.143, 11.562], [0.908, 4.65, 6.463], [10.245, 4.38, 10.33], [4.507, 7.534, 10.64], [0.64, 10.018, 6.48], [0.274, 8.526, 5.989], [4.538, 0.976, 7.148], [0.525, 1.001, 9.943], [1.712, 7.989, 5.351], [8.491, 2.643, 14.975], [8.993, 3.739, 20.661], [2.284, 5.796, 23.158], [10.269, 2.134, 20.794], [10.258, 2.301, 22.951], [3.529, 5.524, 19.162], [2.285, 9.297, 23.161], [4.808, 2.28, 20.872], [4.766, 5.858, 20.796], [6.166, 4.163, 21.295], [10.076, 5.875, 20.747], [0.888, 0.512, 21.36], [3.751, 9.296, 24.558], [6.415, 0.553, 23.456], [7.531, 2.304, 23.159], [5.003, 5.802, 22.974], [6.415, 7.551, 23.457], [0.925, 5.665, 19.324], [5.046, 0.55, 24.931], [8.806, 7.863, 20.779], [7.861, 4.053, 24.975], [7.302, 7.537, 19.445], [4.901, 6.704, 15.339], [0.804, 7.549, 21.312], [7.528, 9.302, 23.161], [7.934, 3.392, 17.844], [3.751, 2.295, 24.558], [9.008, 2.301, 24.539], [10.3, 7.551, 24.906], [7.86, 0.554, 24.974], [10.256, 5.8, 22.951], [3.75, 5.796, 24.556], [5.003, 9.301, 22.975], [8.605, 5.907, 19.336], [7.284, 9.531, 16.374], [2.603, 7.545, 24.974], [8.896, 0.506, 20.773], [2.603, 4.046, 24.974], [5.046, 7.547, 24.931], [1.171, 0.546, 23.439], [6.938, 7.589, 16.925], [10.212, 9.281, 20.943], [1.171, 4.046, 23.436], [9.372, 1.152, 18.46], [2.602, 0.546, 24.979], [7.053, 2.537, 16.391], [9.008, 5.8, 24.539], [2.245, 4.126, 19.754], [3.629, 4.006, 21.195], [10.301, 4.048, 24.907], [8.841, 6.639, 15.138], [10.298, 0.551, 24.907], [5.046, 4.05, 24.932], [6.18, 7.503, 21.272], [5.004, 2.303, 22.975], [3.726, 0.59, 20.766], [5.13, 2.823, 16.084], [4.73, 9.401, 20.919], [3.686, 7.721, 20.599], [2.286, 2.295, 23.16], [7.393, 4.21, 19.544], [1.17, 7.547, 23.436], [9.007, 9.3, 24.539], [7.281, 0.498, 19.501], [7.53, 5.801, 23.159], [1.186, 2.324, 19.161], [3.027, 3.841, 14.171], [7.861, 7.55, 24.973], [6.415, 4.052, 23.457], [10.256, 9.301, 22.951], [1.035, 0.469, 17.062], [0.902, 3.993, 21.313], [6.772, 4.84, 16.05], [10.238, 2.946, 14.753], [6.587, 6.427, 15.349], [6.214, 0.525, 21.343], [10.014, 10.189, 17.727], [6.871, 0.744, 17.411], [10.428, 7.371, 14.92], [4.062, 2.551, 14.617], [3.43, 0.029, 18.034], [0.526, 1.408, 14.389], [3.205, 10.396, 11.006], [1.795, 10.119, 14.839], [6.8, 5.722, 13.561], [0.357, 3.658, 16.176], [0.439, 9.268, 19.02], [0.558, 7.994, 16.449], [10.224, 6.328, 12.009], [9.21, 9.927, 16.075], [2.788, 2.235, 16.378], [3.39, 0.994, 14.097], [2.582, 1.531, 17.972], [8.362, 9.248, 18.401], [2.402, 7.406, 18.662], [6.347, 2.295, 19.541], [6.114, 5.863, 19.271], [10.39, 4.101, 13.337], [3.672, 2.667, 18.958], [6.8, 0.456, 14.879], [7.289, 10.347, 9.934]]}, "structure_after_r2SCAN": {"cell_angstrom": [10.5, 10.5, 30.0], "elements": "O Si Si Si O O O Si O O O O O O O Si O O Si Si O O Si O O Si O O Si O Si O Si O Si O O O Si O O O O O Si Si O O O Si O O O O Si O O Si O O O O O Si O Si O Si Si Si O O O O Hf O O O Hf Hf O Hf O Hf Hf O O Hf O O O O Hf O O O O Hf Hf O O O Hf O O Hf O O O O Hf O Hf Hf O O Hf Hf Hf O O O O O O O O O Hf O O Hf Hf Hf Hf O O O O Hf O O O O W W O W O W W O O O Pb O O O O O O O O W O Pb O O O O O O", "tags": "0001010110010101001110110111000101111000000100001001010101111010110001011212121111122222121211121222222211212221121212112122121111212212112221111111111111111111111111111111", "positions_angstrom": [[7.743, 0.365, 5.355], [9.655, 6.299, 7.974], [7.18, 1.645, 6.23], [9.342, 5.565, 10.709], [1.966, 5.513, 5.557], [2.507, 3.967, 9.418], [10.245, 7.582, 7.189], [2.313, 9.28, 10.135], [0.864, 9.933, 10.475], [6.762, 8.245, 5.16], [7.498, 1.3, 7.808], [9.47, 1.027, 10.283], [8.402, 5.485, 7.323], [5.458, 9.899, 12.697], [0.429, 5.288, 7.895], [8.127, 0.631, 11.065], [3.124, 0.401, 6.581], [3.268, 7.054, 7.319], [6.883, 9.746, 13.471], [1.32, 3.755, 10.5], [7.738, 5.456, 10.863], [9.973, 4.476, 5.603], [6.408, 5.426, 11.814], [5.306, 6.654, 11.798], [5.882, 6.712, 7.148], [0.681, 5.104, 12.888], [6.984, 8.303, 14.22], [5.191, 8.918, 10.399], [1.796, 0.036, 7.451], [5.55, 1.588, 6.03], [4.544, 6.226, 7.906], [10.734, 8.596, 13.658], [3.195, 3.532, 7.998], [9.467, 6.674, 9.522], [5.97, 2.516, 11.784], [5.171, 1.352, 10.969], [5.58, 2.563, 13.366], [1.057, 1.199, 8.346], [6.973, 10.341, 8.357], [4.412, 6.795, 5.021], [4.245, 4.676, 7.523], [9.366, 8.758, 5.169], [4.045, 2.17, 8.106], [5.69, 4.038, 11.318], [7.913, 9.271, 5.75], [8.308, 4.665, 5.926], [7.144, 5.593, 5.122], [2.264, 9.379, 8.497], [1.789, 4.59, 11.831], [2.872, 6.86, 5.741], [5.365, 10.351, 7.999], [4.741, 6.436, 9.446], [7.734, 9.245, 7.398], [2.87, 7.816, 10.662], [6.051, 6.814, 5.536], [1.226, 2.159, 10.771], [7.751, 3.126, 5.9], [4.814, 10.288, 11.262], [8.055, 10.163, 12.382], [6.328, 8.611, 19.272], [1.156, 6.029, 14.133], [1.903, 3.441, 6.986], [7.513, 2.067, 11.544], [0.908, 4.65, 6.463], [10.254, 4.262, 10.258], [4.502, 7.467, 10.64], [0.64, 10.018, 6.48], [0.274, 8.526, 5.989], [4.538, 0.976, 7.148], [0.539, 0.952, 9.939], [1.712, 7.989, 5.351], [8.871, 1.954, 15.057], [9.306, 3.016, 20.543], [2.591, 5.067, 23.063], [10.566, 1.408, 20.726], [10.564, 1.571, 22.857], [3.81, 4.797, 19.073], [2.592, 8.567, 23.066], [5.113, 1.541, 20.794], [5.062, 5.127, 20.692], [6.467, 3.456, 21.202], [10.404, 5.1, 20.646], [1.197, -0.207, 21.271], [4.058, 8.566, 24.464], [6.722, -0.177, 23.362], [7.837, 1.574, 23.064], [5.31, 5.072, 22.88], [6.722, 6.821, 23.362], [1.2, 4.884, 19.196], [5.353, -0.18, 24.836], [9.062, 7.268, 20.672], [8.168, 3.323, 24.88], [7.586, 6.854, 19.4], [5.052, 5.713, 15.158], [1.098, 6.815, 21.172], [7.835, 8.572, 23.067], [8.095, 2.725, 17.718], [4.058, 1.565, 24.464], [9.314, 1.571, 24.444], [10.607, 6.821, 24.811], [8.166, -0.176, 24.879], [10.563, 5.07, 22.857], [4.057, 5.066, 24.462], [5.309, 8.571, 22.881], [8.897, 5.218, 19.301], [7.373, 8.935, 16.175], [2.91, 6.815, 24.88], [9.228, -0.176, 20.57], [2.91, 3.316, 24.88], [5.353, 6.817, 24.837], [1.478, -0.184, 23.345], [6.906, 7.012, 16.622], [10.536, 8.577, 20.838], [1.478, 3.316, 23.342], [9.496, 0.334, 18.157], [2.909, -0.184, 24.885], [7.208, 1.891, 16.247], [9.314, 5.07, 24.444], [2.544, 3.372, 19.623], [3.93, 3.248, 21.06], [10.608, 3.318, 24.813], [8.915, 6.507, 14.918], [10.605, -0.179, 24.812], [5.353, 3.32, 24.838], [6.47, 6.781, 21.19], [5.31, 1.573, 22.881], [4.034, -0.125, 20.741], [5.314, 2.431, 16.042], [5.03, 8.682, 20.838], [3.987, 6.994, 20.51], [2.592, 1.565, 23.066], [7.687, 3.507, 19.454], [1.477, 6.817, 23.342], [9.314, 8.57, 24.444], [7.56, -0.218, 19.341], [7.837, 5.071, 23.065], [1.397, 1.575, 19.04], [3.004, 3.528, 14.486], [8.168, 6.821, 24.879], [6.722, 3.322, 23.363], [10.563, 8.571, 22.857], [1.181, -0.138, 16.878], [1.222, 3.28, 21.208], [7.248, 4.206, 15.734], [10.562, 2.43, 14.798], [6.755, 5.774, 15.157], [6.538, -0.22, 21.241], [10.234, 9.379, 17.487], [6.989, 0.076, 17.311], [10.478, 7.322, 14.833], [4.169, 2.272, 14.598], [3.439, -0.792, 18.155], [0.857, 0.987, 14.167], [3.223, 10.32, 10.998], [2.28, 9.819, 14.566], [7.004, 5.438, 13.302], [0.748, 2.898, 16.294], [0.631, 8.619, 18.886], [0.74, 7.691, 16.418], [10.044, 5.995, 12.119], [9.322, 9.158, 15.803], [3.203, 1.193, 16.154], [3.539, 0.912, 13.635], [2.742, 0.742, 17.843], [8.552, 8.459, 18.142], [2.647, 6.679, 18.625], [6.643, 1.578, 19.479], [6.409, 5.164, 19.167], [10.48, 3.784, 13.533], [3.879, 1.87, 18.776], [6.888, 0.155, 14.826], [7.286, 10.304, 9.925]]}, "run_times": ["melt and quench of 2 cells with the learned potential PET-MAD, 64 runs (172 atoms): 2,232 to 5,396 s each on 4 vCPUs (AMD EPYC, Intel Xeon).", "r²SCAN relaxation, 128 runs (172 atoms): 120 to 1,000 s each on 16 vCPUs (AMD EPYC, Intel Xeon).", "HSE06 single point, 4 runs (172 atoms): 479 to 562 s each on 16 vCPUs (AMD EPYC)."]}